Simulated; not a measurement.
{"formula": "Rb3AcU2O9", "space_group": "P-3m1", "property": "Bader charges", "method": {"name": "r²SCAN, with Bader's analysis of the density", "program": "our DFT code", "known_error": "In our tests on over 100 crystals, our DFT code's and VASP's mean charges of an element differed by 0.01 e in the median, and by about 0.3 e at most, in perchlorates, where our DFT code's match a calculation with all the electrons."}, "notes": ["A Bader charge is not an oxidation state: in a salt it's usually smaller, and in an alloy it also counts how the atoms share the space.", "Our own script averages the atoms' charges, and gives any maximum of the density on a bond between two like atoms of a non-metal or metalloid to those atoms.", "The values leave out spin–orbit coupling.", "The remaining notes are on the crystal's structure and ground state.", "Where empty 5f levels set the gap, that in r²SCAN can be far narrower than a hybrid functional's, and we haven't tested it against measurement.", "With spin–orbit coupling a gap in r²SCAN is usually too narrow, so it needn't be nearer the real one than the gap without."], "values": {"mean_charges_e": {"Rb": 0.85, "Ac": 2.31, "U": 2.97, "O": -1.2}, "mean_basin_volumes_Å3": {"Rb": 23.9, "Ac": 21.6, "U": 14.4, "O": 15.8}}, "structure": {"cell": {"a": 6.281, "c": 7.731}, "sites": [["Rb", "1a", 0, 0, 0], ["Rb", "2d", "1/3", "2/3", 0.3333], ["Ac", "1b", 0, 0, 0.5], ["U", "2d", "1/3", "2/3", 0.8435], ["O", "3e", 0.5, 0, 0], ["O", "6i", 0.1818, 0.8182, 0.6918]], "relaxed_in": "r²SCAN", "starting_structure": "a calculated one from the Alexandria database"}, "ground_state": {"method": "r²SCAN", "program": "our DFT code", "energy_above_hull_meV_per_atom": 23, "magnetic_order": "none"}, "run_times": {"this_property": ["Our DFT code, r²SCAN single point with Bader charges (15 atoms, 144 k-points): 22 s on 4 vCPUs (AMD EPYC)."]}}